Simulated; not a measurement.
{"formula": "Li2O", "space_group": "Fm-3m", "property": "relaxed structure and ground state", "method": {"name": "LDA", "program": "dft", "in_general": "The crystal is relaxed with density functional theory in a plane-wave PAW code, using LDA, the local density approximation, with spin. DFT starts from a learned potential's guess (PET-MAD or PET-OMat) where that lies near the starting structure, and from the starting structure too where the guess goes far. A few collinear magnetic orders are tried wherever a moment survives, and the relaxation keeps the starting symmetry unless such an order lowers it. All this is at 0 K, for perfectly ordered crystals, without zero-point energy, spin–orbit coupling, a Hubbard U or long-range dispersion forces.", "caveats": ["Its PAW files were made for PBE, and in tests two programs' LDA formation energies typically differed by 0.01 eV per atom, and by 0.02 in oxides."]}, "values": {"volume_Å3_per_atom": 7.56, "density_g_per_cm3": 2.19, "formation_energy_eV_per_atom": -2.096, "band_gap_eV": 4.96, "least_direct_gap_eV": 5.88, "magnetic_order": "none"}, "structure": {"cell": {"a": 4.493}, "sites": [["Li", "8c", 0.25, 0.25, 0.25], ["O", "4a", 0, 0, 0]], "relaxed_in": "LDA", "starting_structure": "a measured one from the Crystallography Open Database", "before_relaxation": {"space_group": "Fm-3m", "cell": {"a": 4.614}, "sites": [["Li", "8c", 0.25, 0.25, 0.25], ["O", "4a", 0, 0, 0]]}}, "measured": ["Measured at an unlisted temperature: a = 4.614 Å (David et al., Journal of the American Chemical Society, 2007; COD 4121514). The relaxed volume is 7.7% smaller."], "notes_on_the_results": {"notes": ["Relaxed Li₂O: space group Fm-3m, 3 atoms in the primitive cell, 7.56 Å³ per atom, 2.19 g/cm³", "Neighbours: Li has 4 O at 1.95 Å [LiO₄ tetrahedron]. O has 8 Li at 1.95 Å [OLi₈ cube]. The shortest Li–Li distance is 2.25 Å.", "Formation energy: −2.096 eV per atom, from bcc Li (space group Im-3m) and O₂ molecules.", "Magnetism: no moments survive from a start with parallel spins.", "Band gap (LDA): 4.96 eV, indirect, from Γ to X. The least direct gap is 5.88 eV, at Γ."]}, "run_times": {"this_calculation": ["LDA single point, 2 runs (3 atoms): 2 s (7×7×7 k-mesh, spin-polarised) and 2 s (12×12×12 k-mesh) on 4 vCPUs (Intel Xeon).", "LDA relaxation (3 atoms, 7×7×7 k-mesh, 4 steps): 3 s on 4 vCPUs (Intel Xeon).", "LDA single point with band energies, 3 runs (3 atoms, 7×7×7 k-mesh): from 1 s (bands at 18 k-points) to 2 s (bands at 96 k-points) on 4 vCPUs (Intel Xeon), summing to 4 s.", "Together these used 44 vCPU-seconds."]}}